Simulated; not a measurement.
{"material": "amorphous Si₇₁Ta₁₉Ti₁₀ oxynitride with 39% N", "family": "silicate, aluminate and oxynitride glasses", "design": {"Al": 0, "Mg": 0, "Sr": 0, "La": 0, "Y": 0, "Sc": 0, "Ta": 19, "Ti": 10, "nitrogen": 39}, "nominal_atomic_percent": {"Si": 25.79, "Ta": 6.9, "Ti": 3.63, "O": 38.84, "N": 24.83}, "method": "A learned potential (a NEP fitted to r²SCAN) cooled 16 melts of about 401 atoms from 3968 K at 7 K/ps in LAMMPS. Anions were kept from pairing in the melts, and any percentage of N in the name is of the anions. The densities and neighbours are the potential's, at 300 K, over the 16 that stayed amorphous. The mean coordination counts the anions around a cation, which lie within 2.1 Å of Si, 2.6 Å of Ta and 2.55 Å of Ti, or 0.1 Å more for nitrogen. The neighbours are counted in the same way. The rest are means over small cells, which the potential quenched faster. r²SCAN in the DFT code relaxed the atoms without spin, in a cell whose volume the potential had set, and HSE06 was run on the result. A gap lies between a cell's highest filled and lowest empty levels at Γ, so tail and defect states count. The formation energy is from the elements' crystals and O₂ and N₂ molecules, with no correction. The quench is many orders of magnitude faster than any real melt's, and the glass has no hydrogen or pores, so a deposited film may be denser or lighter. This composition may crystallise, unmix or lose nitrogen when it is really melted.", "check_against_measurements": {"summary": "This method's density was compared with 56 measurements on bulk silicate, aluminate and oxynitride glasses, of which 23 were new after the potential's last refit. It was 4% low on average and 11% low at worst, in the only glass with Ta, and a change between two glasses was off by 3.7% (root mean square). Only one glass had Ti, and every one with nitrogen also had Mg, Sr, Sc, Y or La. The number density is the same quantity over the known mean mass, so it has the same errors. No deposited film was compared, and nor was any gap, formation energy or coordination number.", "properties": {"density": {"bar": "met", "least_change_taken_as_resolved": "8%"}, "number density": {"bar": "met", "least_change_taken_as_resolved": "8%"}}}, "density_g_per_cm3": {"mean": 3.837, "standard_error": 0.021}, "atoms_per_nm3": {"mean": 74.16, "standard_error": 0.418}, "mean_coordination": {"mean": 4.26, "standard_error": 0.009}, "formation_energy_ev_per_atom": {"mean": -2.111, "standard_error": 0.011}, "r2scan_gap_ev": {"mean": 2.278, "standard_error": 0.183}, "hse06_gap_ev": {"mean": 3.295, "standard_error": 0.197}, "each_glass_density_g_per_cm3": [3.872, 3.785, 3.925, 3.742, 3.844, 3.824, 3.739, 3.812, 3.932, 3.76, 3.838, 3.776, 3.937, 3.727, 3.85, 4.022], "neighbours": {"Si": {"O": {"number": 2.193, "distance_angstrom": 1.636}, "N": {"number": 1.811, "distance_angstrom": 1.732}}, "Ta": {"O": {"number": 2.407, "distance_angstrom": 1.989}, "N": {"number": 2.618, "distance_angstrom": 2.032}}, "Ti": {"O": {"number": 2.322, "distance_angstrom": 1.94}, "N": {"number": 2.305, "distance_angstrom": 2.001}}}, "small_cells": {"asked": 6, "relaxed": 6, "with_hse06": 6, "whose_relaxation_ended_early": 0, "with_crystalline_order": 0}, "run_times": ["a learned potential's quench at 7 K/ps in LAMMPS, 4 melts to a run, 4 runs (399 to 402 atoms): 3,301 to 3,812 s each on 4 vCPUs (AMD EPYC).", "a learned potential's quench of 6 small cells in LAMMPS (77 atoms): 192 s on 4 vCPUs (AMD EPYC).", "r²SCAN relaxation, 6 runs (77 to 80 atoms): 28 to 45 s each on 16 vCPUs (AMD EPYC, Intel Xeon).", "r²SCAN single point, 6 runs (77 to 80 atoms): 5 to 16 s each on 16 vCPUs (AMD EPYC, Intel Xeon).", "HSE06 single point, 6 runs (77 to 80 atoms): 14 to 30 s each on 16 vCPUs (AMD EPYC, Intel Xeon)."]}